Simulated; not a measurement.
{"formula": "Ba2AgSb", "space_group": "Fm-3m", "property": "lattice thermal conductivity", "of": {"temperature_K": 300}, "method": {"name": "the phonons' Boltzmann equation with three-phonon, four-phonon and isotope scattering, and wave-like tunnelling between branches, on forces from r²SCAN+rVV10", "program": "The DFT code, phono3py 4.13 and FourPhonon 1.3, with our own scripts for the force constants", "known_error": "In our test of r²SCAN near 300 K on 44 crystals that are bonded in three dimensions, it lay typically 13% above single crystals' measured values and 50% above polycrystals', and one in ten was off by a factor of 2."}, "notes": ["The crystal is taken as perfectly ordered, and any mixing of its elements on one kind of site, as in a solid solution, would usually lower the conductivity, and greatly if their masses differ widely.", "The conductivity is a mean over directions, for the perfect lattice as it is at 0 K, whether or not that survives to this temperature.", "The force constants were fitted to the forces in 72 randomly displaced supercells, with Born charges found by perturbation theory with r²SCAN.", "The strongest bonds set the cubic forces' share, which says little of a loosely held atom.", "The carriers' medians are weighted by the heat that each mode carries, and that of the free path needn't be the product of the other two. These medians follow whichever modes still carry the heat, so more scattering can raise them.", "Branches are counted from the lowest at each wavevector.", "The phonons' mesh has 3,375 wavevectors, and a listed mode's share of the heat is that of all its equivalent wavevectors together. The modes nearest Γ also stand for the longer waves that the mesh misses, so their shares, and those of the lowest frequencies, depend on the mesh. The four-phonon rates are sampled at random, so the lifetime and share of a mode that is scattered mostly that way can be far off.", "Tunnelling between branches is in the conductivity, and is left out of the shares of the heat and of the medians.", "Wavevectors q are in the reciprocal axes of the conventional cell.", "The values leave out spin–orbit coupling."], "caution": "The crystal's structure or ground state is in some doubt; see the notes after the results.", "structure": {"cell": {"a": 8.259}, "sites": [["Ba", "8c", 0.25, 0.25, 0.25], ["Ag", "4a", 0, 0, 0], ["Sb", "4b", 0.5, 0.5, 0.5]], "relaxed_in": "r²SCAN+rVV10", "starting_structure": "a calculated one from the Alexandria database"}, "values": {"conductivity_W_per_m_K": 1.1, "isotopically_pure_conductivity_W_per_m_K": 1.1, "conductivity_in_100_nm_grains_W_per_m_K": 0.98, "frequency_below_which_heat_is_carried_in_100_nm_grains_cm-1": {"50%": 48, "90%": 79}, "percent_of_heat_by_the_lowest_three_branches_in_100_nm_grains": 50, "lattice_thermal_diffusivity_mm2_per_s": 0.98, "isochoric_heat_capacity_MJ_per_m3_K": 1.16, "heat_carriers": {"median_free_path_nm": 6.4, "median_speed_km_per_s": 1.3, "median_lifetime_ps": 4.5, "percent_of_heat_capacity_that_carries_half_the_heat": 5.3}, "frequency_below_which_heat_is_carried_cm-1": {"50%": 42, "90%": 78}, "percent_of_heat_by_frequency_cm-1": {"0 to 10": 4, "10 to 20": 15, "20 to 30": 14, "30 to 40": 15, "40 to 50": 10, "50 to 60": 8, "60 to 70": 12, "70 to 80": 14, "80 to 90": 4, "over 90": 5}, "percent_of_heat_by_branch": {"1": 18, "2": 17, "3": 21, "4": 3, "5": 5, "6": 10, "7 to 12": 26}, "modes_that_carry_the_most_heat": [{"branch": 3, "at": "q = (2/15, 0, 0)", "equivalent_wavevectors": 6, "frequency_cm-1": 17, "speed_km_per_s": 3.0, "lifetime_ps": 65, "percent_of_heat": 5.0}, {"branch": 3, "at": "q = (1/5, 1/15, 1/15)", "equivalent_wavevectors": 24, "frequency_cm-1": 27, "speed_km_per_s": 2.8, "lifetime_ps": 12, "percent_of_heat": 2.5}, {"branch": 2, "at": "q = (2/15, 2/15, 0)", "equivalent_wavevectors": 12, "frequency_cm-1": 14, "speed_km_per_s": 1.6, "lifetime_ps": 67, "percent_of_heat": 2.5}, {"branch": 3, "at": "q = (1/15, 1/15, 1/15)", "equivalent_wavevectors": 8, "frequency_cm-1": 14, "speed_km_per_s": 3.0, "lifetime_ps": 20, "percent_of_heat": 2.3}, {"branch": 1, "at": "q = (1/5, 1/5, 1/15)", "equivalent_wavevectors": 24, "frequency_cm-1": 20, "speed_km_per_s": 1.4, "lifetime_ps": 38, "percent_of_heat": 1.7}, {"branch": 1, "at": "q = (1/15, 1/15, 1/15)", "equivalent_wavevectors": 8, "frequency_cm-1": 8, "speed_km_per_s": 1.8, "lifetime_ps": 44, "percent_of_heat": 1.6}, {"branch": 2, "at": "q = (1/15, 1/15, 1/15)", "equivalent_wavevectors": 8, "frequency_cm-1": 8, "speed_km_per_s": 1.8, "lifetime_ps": 44, "percent_of_heat": 1.6}, {"branch": 3, "at": "q = (2/15, 2/15, 0)", "equivalent_wavevectors": 12, "frequency_cm-1": 23, "speed_km_per_s": 3.0, "lifetime_ps": 12, "percent_of_heat": 1.4}], "heat_capacity_weighted_anharmonic_linewidth_percent_of_frequency": 3.3, "cubic_forces_at_classical_thermal_displacements_percent_of_harmonic": 24, "four_phonon_percent_of_heat_carrying_phonons_scattering": 20, "tunnelling_percent_of_conductivity": 8}, "ground_state": {"method": "r²SCAN+rVV10", "program": "dft", "energy_above_hull_meV_per_atom": 48, "magnetic_order": "none"}, "notes_on_the_results": {"notes": ["The conductivity would be 28% higher without four-phonon scattering, and 1% lower in the relaxation-time approximation.", "Our own correction for the longest sound waves, which phono3py's mesh samples poorly, gives 6% of the conductivity.", "The grains' walls are taken to scatter every phonon. The conductivity in grains includes 0.09 W/(m K) of tunnelling, which was calculated again with the walls' scattering added to the modes' widths.", "Tunnelling isn't calculated again for the mean values without four-phonon scattering and with one isotope of each element, but is held at 0.09 W/(m K).", "By the fitted force constants, the lowest optical mode at Γ is 57 cm⁻¹, with 77% of its kinetic energy on Ag and 13% on Sb; and the lowest mode of the waves that double the cell, at X, is 36 cm⁻¹, moving the atoms mostly across the wavevector, with 45% of its kinetic energy on Ag, 32% on Ba and 23% on Sb. Under 40 cm⁻¹ the fit can be off by tens of cm⁻¹, and can hide a weak instability. A mode can be low because its atoms are heavy, so these shares needn't show which atom is held most loosely.", "A separate calculation of its harmonic spectrum, by frozen waves, found no imaginary mode at its own wavevectors.", "The remaining notes are on the crystal's structure and ground state.", "In r²SCAN+rVV10, a gap as narrow as this crystal's is often half the real one, or less."]}, "run_times": {"this_property": ["Drawing of randomly displaced supercells: 1 s on 4 vCPUs (AMD EPYC).", "r²SCAN+rVV10 single point, 44 runs: from 9 s (28 atoms, 9 k-points) to 56 s (32 atoms, 24 k-points) on 16 vCPUs (Intel Xeon), summing to 12 min.", "r²SCAN+rVV10 single point, 32 runs: from 17 s (16 atoms, 2×2×2 k-mesh) to 40 s (20 atoms, 12 k-points) on 4 vCPUs (Intel Xeon), summing to 16 min.", "r²SCAN DFPT permittivity and Born charges with their ground state (4 atoms, 6×6×6 k-mesh, 9×9×9 k-mesh for the density and further k-points of its own for the field's response): 97 s on 4 vCPUs (Intel Xeon).", "phono3py and FourPhonon, phonon Boltzmann transport with three-phonon scattering and randomly sampled four-phonon processes, after a fit of force constants to given forces (4 atoms, 3,375 three-phonon q-points): 1.9 min on 16 vCPUs (AMD EPYC).", "Together these used 4.9 vCPU-hours."]}}